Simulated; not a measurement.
{"film": "amorphous Ga–Zn oxide (Ga:Zn = 1:1)", "defect": "one H in an oxygen vacancy", "method": "Plane-wave PAW DFT in VASP 6.6.1, with the potentials In_d, Ga_d_GW, Zn, O and H, at 450 eV, in a periodic amorphous cell of about 72 metal atoms, made self-consistent at the one k-point (¼, ¼, ¼). Each run begins with a rough one in PBEsol, which in a charged cell gives a BRMIX warning, as it starts from neutral atoms. Every run is a single point at a structure that r²SCAN relaxed in our DFT code, in a cell that a learned potential had quenched. A defect's structure is a minimum from a search about one site. It needn't be the lowest there, nor its charge the stable one. The cell has one defect for about 100 O, and a uniform background cancels any charge. Its O are matched to the perfect film's by the least movement, which also names any vacant site, and a distance from the defect is from the nearest of that site and its H. r²SCAN and LAK are meta-GGAs, and HSE06 is a screened hybrid. A quadrupole coupling, as NMR sees it, is C_Q = eQV_zz/h, where V_zz is the largest principal value in size of the electric field gradient at the nucleus, with the atoms at rest and no spin. η is that tensor's asymmetry, from 0 to 1, and near 1 the sign of C_Q means little. Q is 2.85783 for ²H, −25.58 for ¹⁷O, 772 for ¹¹⁵In, 107 for ⁷¹Ga and 122 for ⁶⁷Zn, in mb (Pyykkö, Mol. Phys. 116, 1328, 2018), the last good to 8%. The cores are frozen, so their polarisation is left out. The atoms described are any H, any hydroxyl's O, the nearest metal to any H on metal and, where electrons are trapped, the nearby metal or pair of metals whose spheres gain most s electrons in r²SCAN. Beside an H, those must also match the metals that hold the electrons in our DFT code. If that leaves no O or no metal, the most changed one is added, which is that within 4 Å whose 1s level the defect moves most, up or down. In, Ga and Zn count as bonded to O within 2.65, 2.35 and 2.5 Å, and to H within 2.45, 2.2 and 2.25, and H to O within 1.3.", "film's_making": "The film is modelled by 8 cubic, periodic and stoichiometric cells of 162 atoms, with no surface and no hydrogen of their own. A learned potential cooled each from a melt, at 10 K/ps from 1,900 to 700 K, at no pressure. r²SCAN relaxed the cells to zero pressure, though a cube keeps a shear stress of about 1 GPa, and aged them: it put a vacancy (neutral, and +2) or a proton at each O, or a hydride beside each metal atom, relaxed, undid that and relaxed again, and kept any form that was over 0.04 eV lower with no O–O or metal–metal bond. A wider search can still find lower ones. A sputtered or ALD film isn't made so, and its structure may differ.", "known_errors": "Against PySCF's r²SCAN with all electrons in 11 small molecules, the gradients at In, Ga and Zn were on average 10 to 12% too small with the usual potentials, and 2 to 4% with semicore ones, which free the next s and p shells. With either they were about 4% too small at O, and 3% too large at H. In four cells of amorphous InGaZnO₄, semicore potentials raised In's by 10%, Ga's by 9% and Zn's by 4%. No value here is corrected for that. In five defects' cells with the usual potentials, a cutoff of 600 eV or four k-points moved an element's in r²SCAN by under 1% on average. No larger cell was tried, and no second code has repeated a film.", "lab_check": "Against seven measured couplings of Zn, Ga and O in crystalline oxides and hydroxides, r²SCAN's median miss was 20%, which misses our bar of 15%, LAK's 20% and HSE06's 18%. r²SCAN's were 20 to 26% too small at three Ga, 43% at the one Zn, and up to 17% too large at three O. With semicore potentials, which we tried afterwards, its median miss was 18%. We found none at In or H, or in a film.", "series": "Quadrupole couplings: single H atoms in oxygen vacancies in amorphous Ga–Zn oxide (Ga:Zn = 1:1)", "cell": {"name": "cell 3, site 128", "atoms_with_no_defect": "Ga36 Zn36 O90", "side_Å": 12.71, "film's_density_g/cm³": 5.17}, "charge": "+1", "hydrogen_is": "H on metal", "metals_about_the_vacant_site_in_the_perfect_film": "GaZn3", "atoms_within_4_Å_of_the_defect_or_described_below,_by_their_numbers_in_this_cell,_xyz_in_Å": "the vacant site: 0.36 -0.48 0.71; H 161: 0.00 0.00 0.00; O 75: 1.43 -0.17 1.74; Zn 66: -0.83 -0.99 -0.84; Zn 44: 0.26 1.53 0.90; Ga 4: 2.13 -1.60 0.82; Zn 37: -0.29 -0.68 2.70; O 158: 0.39 2.44 -0.83; O 150: -2.68 -0.21 -0.67; O 90: -1.60 1.78 1.49; O 130: 2.88 -0.61 -0.59; O 135: -2.04 -1.02 2.13; O 124: 1.50 -3.05 -0.04; O 134: 1.01 -0.05 -2.75; Ga 32: -2.71 0.36 1.12; Ga 5: 1.13 1.73 -2.34; O 118: 0.47 -2.41 3.17; O 101: -0.66 -2.65 -1.59; Ga 6: 1.95 0.81 3.27; O 132: 1.05 2.44 2.44; O 100: 0.28 0.61 4.15; Ga 26: 2.55 -1.00 -2.40; O 121: -1.53 1.25 -3.13; Ga 23: -1.06 3.54 -1.03; O 149: 3.51 -2.45 1.72; Ga 28: 3.81 1.03 -0.46; Ga 1: -3.09 1.15 -2.18; Zn 45: -0.55 -0.28 -3.91; O 131: -2.70 2.73 -1.11", "nuclei": [{"nucleus": "²H of atom 161", "is": "an H on metal", "neighbours_(and_how_many_O_each_metal_has)": "Zn at 1.54 Å (2 O), Zn at 1.79 Å (4 O); nearest O at 2.26 and 2.61 Å", "C_Q_MHz": {"r²SCAN": 0.098, "LAK": 0.101, "HSE06": 0.101}, "η": {"r²SCAN": 0.04, "LAK": 0.05, "HSE06": 0.05}}, {"nucleus": "¹⁷O of atom 130", "is": "the most changed O within 4 Å", "neighbours_(and_how_many_O_each_metal_has)": "Ga at 1.88 Å (4 O), Ga at 1.88 Å (4 O), Ga at 1.89 Å (4 O)", "from_the_defect_Å": 2.84, "in_the_perfect_film": "Ga at 1.83 Å (4 O), Ga at 1.90 Å (5 O), Ga at 1.99 Å (5 O), Zn at 2.21 Å (4 O)", "moved_from_there_Å": 0.28, "in_the_perfect_film_in_r²SCAN": {"C_Q_MHz": -3.02, "η": 0.93}, "C_Q_MHz": {"r²SCAN": 5.66, "LAK": 5.36, "HSE06": 5.81}, "η": {"r²SCAN": 0.37, "LAK": 0.41, "HSE06": 0.34}}, {"nucleus": "⁶⁷Zn of atom 66", "is": "the nearest metal to an H on metal", "neighbours": "O at 1.83 and 2.01 Å; H at 1.54 Å; nearest metal Ga at 3.03 Å", "from_the_defect_Å": 1.54, "in_the_perfect_film": "O at 1.84, 1.90 and 1.97 Å; nearest metal Ga at 3.05 Å", "moved_from_there_Å": 0.25, "in_the_perfect_film_in_r²SCAN": {"C_Q_MHz": 48.8, "η": 0.42}, "C_Q_MHz": {"r²SCAN": 50.3, "LAK": 51.1, "HSE06": 51.4}, "η": {"r²SCAN": 0.78, "LAK": 0.76, "HSE06": 0.81}}], "other_atoms_within_4_Å": {"columns": "the atom (and its neighbours), its distance from the defect in Å, C_Q in MHz in the perfect film in r²SCAN, the same here in r²SCAN, LAK and HSE06, and η here in r²SCAN", "rows": ["O 75 (Ga2Zn2, was Ga3Zn) 1.51 -3.04 -3.89 -3.73 -4.06 0.57", "Zn 44 (4 O and 1 H, was 4 O) 1.79 -12.8 -16.3 -16.5 -16.7 0.57", "Ga 4 (4 O, was 5 O) 2.10 16.6 -20.5 -20.7 -21.5 0.65", "Zn 37 (4 O) 2.11 -17.8 22.9 23.1 -23.5 0.98", "O 158 (Ga2Zn) 2.61 5.53 5.67 5.32 5.83 0.22", "O 150 (Ga2Zn2) 2.77 2.03 2.02 1.96 2.10 0.45", "O 90 (Ga2Zn) 2.82 5.38 5.46 5.10 5.63 0.60", "O 135 (GaZn2) 2.84 -4.13 4.29 3.91 4.51 0.72", "O 124 (Ga2Zn) 2.91 4.95 5.06 4.73 5.23 0.71", "O 134 (Ga2Zn) 2.93 4.00 4.52 4.23 4.71 0.52", "Ga 32 (4 O) 2.96 -6.7 4.9 4.9 5.2 0.94", "Ga 5 (4 O) 3.12 13.7 19.0 19.1 19.7 0.40", "O 118 (GaZn2) 3.13 3.50 4.51 4.22 4.67 0.71", "O 101 (GaZn2) 3.16 4.93 4.65 4.29 4.86 0.93", "Ga 6 (5 O) 3.27 -16.0 -24.1 -24.3 -25.2 0.28", "O 132 (GaZn3) 3.47 -1.98 -2.44 -2.33 -2.45 0.37", "O 100 (GaZn3) 3.61 3.86 -2.85 -2.74 -2.94 0.93", "Ga 26 (4 O) 3.65 21.0 22.5 22.4 23.2 0.32", "O 121 (GaZn2) 3.70 3.21 3.04 2.88 3.13 0.49", "Ga 23 (4 O) 3.84 -12.2 -13.7 -13.6 -14.3 0.69", "O 149 (Ga2Zn) 3.84 -4.50 4.79 4.40 5.02 0.75", "Ga 28 (4 O, was 5 O) 3.94 -8.2 32.4 32.3 33.5 0.20", "Ga 1 (5 O) 3.95 14.2 11.4 11.4 11.7 0.62", "Zn 45 (4 O) 3.96 -17.9 -16.9 -17.2 -17.6 0.60", "O 131 (Ga2Zn) 4.00 6.14 6.09 5.70 6.24 0.42"]}, "run_times": ["r²SCAN ground state, with core levels and field gradients, in VASP, 2 runs (162 atoms): 355 to 385 s each on 16 vCPUs (AMD EPYC, Intel Xeon).", "LAK ground state, with core levels and field gradients, in VASP (162 atoms): 710 s on 16 vCPUs (AMD EPYC).", "HSE06 ground state, with core levels and field gradients, in VASP (162 atoms): 2,909 s on 16 vCPUs (AMD EPYC)."]}